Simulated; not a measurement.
{"formula": "WOCl4", "space_group": "I4", "property": "the electronic and static permittivities, Born charges and optical vibrations at Γ", "method": {"name": "the dielectric response, starting from the crystal as relaxed in r²SCAN0", "program": "our DFT code", "run_in": "r²SCAN0", "as_run": ["Our DFT code calculated the response to a field and the vibrations at Γ by perturbation theory in r²SCAN0, for the relaxed crystal. The force constants come from a coarser k-mesh than usual, and are corrected by the change that r²SCAN shows between the two."], "by_quantity": ["birefringence: r²SCAN0, of the electrons alone, at long wavelengths; in size", "refractive index: r²SCAN0, of the electrons alone, at long wavelengths"], "in_general": "Perturbation theory gives the electronic permittivity and, except in most magnets, the Born charges. Where it can't take the ground state's functional, another stands in. Harmonic vibrations give the ions' part. Against measurements, r²SCAN's electronic permittivity was typically 5% off (HSE06's 2%), at worst 31% high or 66% low, and the top frequency 3%. Across 120 crystals, r²SCAN's static permittivity was typically 4% off below 20, and 21% above. Our DFT code gives the electrons' response and force constants. A repeat uses VASP. Our own scripts take slopes where runs give only forces or Berry phases, impose symmetry and sum rules, find the modes, and apply Gonze and Lee's formulas."}, "notes": ["Our DFT code calculated the response to a field and the vibrations at Γ by perturbation theory in r²SCAN0, for the relaxed crystal. The force constants come from a coarser k-mesh than usual, and are corrected by the change that r²SCAN shows between the two."], "structure": {"cell": {"a": 8.807, "c": 3.948}, "sites": [["W", "2a", 0, 0, 0], ["O", "2a", 0, 0, 0.4303], ["Cl", "8c", 0.0637, 0.7521, 0.9159]], "relaxed_in": "r²SCAN0", "starting_structure": "a measured one from the Crystallography Open Database"}, "values": {"electronic_permittivity": 3.18, "static_permittivity": 4.5, "refractive_index": 1.783, "birefringence": 0.086, "lowest_optical_vibration_at_Γ_in_cm⁻¹": 57, "highest_vibration_at_Γ_without_the_longitudinal_shift_in_cm⁻¹": 903, "highest_vibration_at_Γ_with_the_longitudinal_shift_in_cm⁻¹": 987}, "notes_on_the_results": {"notes": ["Electronic permittivity ε∞, with the ions held: 3.28 in the plane of a and b and 2.98 along c, with a mean of 3.18. Well below the gap and above the vibrations, the mean gives a refractive index of 1.783, and the birefringence is 0.086, with the lower index for a field along c.", "Born charges in e, as means over directions: W +5.56, O −1.90 (principal values −4.59, −0.56 and −0.56), Cl −0.92 (principal values −2.05, −0.44 and −0.25). For a shift and a field along c they are +5.71, −4.59 and −0.28.", "Static permittivity, with the ions free and the cell held: 4.82 in the plane of a and b and 3.84 along c, with a mean of 4.50. Of the 1.32 that the ions add to the mean, 0.41 comes from the vibration at 371 cm⁻¹ (kinetic energy 78% Cl and 13% W), 0.30 from that at 141 cm⁻¹ (86% Cl and 12% W) and 0.25 from that at 344 cm⁻¹ (81% O and 16% W). The polar vibrations' mean frequency, weighted by what each adds and taken over inverse squares, is 217 cm⁻¹.", "Optical vibrations at Γ, without the longitudinal shift, in cm⁻¹: 57*, 107, 125* (×2), 141* (×2), 177*, 220, 331, 344* (×2), 371* (×2), 411*, 903*. Those marked * are infrared-active. The lowest one's kinetic energy is 100% Cl, and the highest one's 93% O. With the field that a long polar wave brings, the highest frequency in any direction is 987 cm⁻¹."]}, "run_times": {"this_calculation": ["Our DFT code, r²SCAN0 DFPT Γ-point phonons with their ground state (6 atoms, 81 k-points): 7.0 min on 16 vCPUs (AMD EPYC).", "Our DFT code, r²SCAN DFPT Γ-point phonons with their ground state, 2 runs (6 atoms): 7 s (81 k-points) and 10 s (160 k-points) on 16 vCPUs (AMD EPYC).", "Our DFT code, r²SCAN0 single point (6 atoms, 24 k-points): 13 s on 16 vCPUs (AMD EPYC).", "Our DFT code, r²SCAN0 DFPT permittivity and Born charges with their ground state (6 atoms, 24 k-points): 76 s on 16 vCPUs (AMD EPYC).", "Together these used 2.3 vCPU-hours."]}}